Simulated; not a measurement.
{"formula": "SbP3O9", "space_group": "Cc", "property": "orbital make-up of the electronic states", "method": {"name": "r²SCAN, with Löwdin's projections of the states", "program": "our DFT code", "known_error": "In our tests on 61 crystals, our DFT code and VASP agreed within 0.05 eV on a centre and 1 point on a share nine times in ten, but another choice of orbitals often changes a share by 10 to 60% of itself, and typically moves a centre by 0.1 eV, or by 0.3 for an early metal's d and 0.7 for a metal's p."}, "notes": ["Our DFT code projects the states on free atoms' orbitals, made orthogonal by Löwdin's method, and our own script averages over energy, so counts and shares are approximate.", "A shell's centre is the mean energy of the middle 80% of its filled states, over all its element's atoms, and its marks are the means around their 10% and 90% points. Its count includes its share of the bonds, so a formally empty shell has one too.", "Energies are from the valence-band top, and states are counted down to −12 eV, or −17 for Sb 5s. A shell may have gaps between its marks, so its centre is a mean and needn't be a level. Weight in a distant band can pull a mark far out, and the centre too.", "The shares of the highest filled and the lowest empty state are means over any states that are degenerate with them. Those within 0.3 eV can differ, since a flatter band nearby can outweigh that state.", "The rest of the states lies in shells that aren't named, such as most elements' outer s, or in no orbital, as between the atoms.", "These states are calculated without spin–orbit coupling, which would split Sb 5p.", "The remaining notes are on the crystal's structure and ground state.", "The gap in r²SCAN is typically 20 to 30% too narrow, by our tests."], "caution": "Some of these results are doubtful; see the notes after them.", "structure": {"cell": {"a": 13.938, "b": 6.595, "c": 10.267, "beta": 124.76}, "sites": [["Sb", "4a", 0, 0.2667, 0], ["P", "4a", 0.17, 0.1424, 0.8796], ["P", "4a", 0.2449, 0.4263, 0.736], ["P", "4a", 0.3437, 0.0611, 0.6758], ["O", "4a", 0.0614, 0.2432, 0.8481], ["O", "4a", 0.1601, 0.0357, 0.2872], ["O", "4a", 0.1215, 0.5066, 0.1158], ["O", "4a", 0.2504, 0.3171, 0.8776], ["O", "4a", 0.2647, 0.2514, 0.6465], ["O", "4a", 0.248, 0.1035, 0.0682], ["O", "4a", 0.3408, 0.5755, 0.8029], ["O", "4a", 0.402, 0.0038, 0.3461], ["O", "4a", 0.42, 0.1045, 0.6219]], "relaxed_in": "r²SCAN", "starting_structure": "a calculated one from the Alexandria database"}, "values": {"filled_shells": {"Sb 5s": {"electrons_per_atom": 1.7, "centre_eV": -5.16, "lower_mark_eV": -10.3, "upper_mark_eV": -0.1}, "Sb 5p": {"electrons_per_atom": 1.3, "centre_eV": -4.99, "lower_mark_eV": -7.4, "upper_mark_eV": -0.9}, "P 3p": {"electrons_per_atom": 1.1, "centre_eV": -6.21, "lower_mark_eV": -10.3, "upper_mark_eV": -2.3}, "O 2p": {"electrons_per_atom": 5.0, "centre_eV": -3.53, "lower_mark_eV": -8.1, "upper_mark_eV": -1.1}}, "shares_within_0.3_eV_of_the_valence_band_top_percent": {"O 2p": 59, "Sb 5s": 26, "Sb 5p": 6, "P 3p": 2, "the rest": 6}, "shares_within_0.3_eV_of_the_conduction_band_bottom_percent": {"Sb 5p": 62, "O 2p": 8, "P 3p": 3, "Sb 5s": 1, "the rest": 26}, "shares_of_the_highest_filled_state_percent": {"O 2p": 61, "Sb 5s": 25, "Sb 5p": 6, "P 3p": 1, "the rest": 6}, "shares_of_the_lowest_empty_state_percent": {"Sb 5p": 62, "O 2p": 8, "P 3p": 1, "the rest": 28}}, "ground_state": {"method": "r²SCAN", "program": "our DFT code", "energy_above_hull_meV_per_atom": 0, "magnetic_order": "none"}, "notes_on_the_results": {"notes": ["What a shell has below the lowest energy that is counted, as in the 2s bands of N, O and F, is left out, so its count can be short. That limit may run through a band here, so the marks and centres of P 3p may depend on it.", "The remaining notes are on the crystal's structure and ground state.", "The crystal's relaxation moved far from the starting structure."]}, "run_times": {"this_property": ["Our DFT code, r²SCAN single point with density of states (26 atoms, 5×5×5 k-mesh, 10×10×10 k-mesh for the density of states): 2.7 min on 16 vCPUs (AMD EPYC)."]}}